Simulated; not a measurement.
{"formula": "Li2PtGa", "space_group": "F-43m", "property": "shifts of the vibrations at Γ with pressure", "method": {"name": "harmonic modes at Γ, from force constants by perturbation theory in r²SCAN, in cells with 2% less and more volume, with the shape and atoms relaxed", "program": "The DFT code, with our own scripts for the modes and their slopes", "known_error": "In our only test on a metal, Sb, the slope was nearly twice the measured one, while in 14 insulators without moments, half of 62 measured slopes, all under 10 cm⁻¹ per GPa, were met within 0.4."}, "notes": ["A Grüneisen parameter is −d ln ν/d ln V, and a slope is that times the frequency over the bulk modulus, both at zero pressure and 0 K.", "In our tests, two codes' Grüneisen parameters differed by up to 0.15 for lines above 170 cm⁻¹, and mostly by up to 0.4 for those from 90 to 150, and none under 90 was compared. For a line near 90 cm⁻¹ that pressure softens fast, they were −5.9 and −4.4.", "In our tests on 20 non-magnetic metals in r²SCAN, 1.5 times the k-points along each axis changed the highest line's Grüneisen parameter by 3% or less in 18, and by 10 and 14% in the other two.", "The k-points can move a metal's low modes far: in our tests a denser mesh raised one by half in one metal, and made a large imaginary one real in another.", "The values leave out spin–orbit coupling."], "caution": "Some of these results are doubtful; see the notes after them.", "values": {"highest_mode_slope_cm-1_per_GPa": 5.7, "highest_mode_gruneisen_parameter": 1.22, "least_gruneisen_parameter_of_modes_from_50_cm-1": 1.22, "modes": [{"frequency_cm-1": 149, "symmetry": "T2", "allowed_in": "Raman and infrared", "gruneisen_parameter": 2.7, "slope_cm-1_per_GPa": 4.4, "kinetic_energy_and_motion": "Ga 66%, Pt 29%"}, {"frequency_cm-1": 320, "symmetry": "T2", "allowed_in": "Raman and infrared", "gruneisen_parameter": 1.63, "slope_cm-1_per_GPa": 5.7, "kinetic_energy_and_motion": "Li 90%"}, {"frequency_cm-1": 429, "symmetry": "T2", "allowed_in": "Raman and infrared", "gruneisen_parameter": 1.22, "slope_cm-1_per_GPa": 5.7, "kinetic_energy_and_motion": "Li 99%"}], "bulk_modulus_GPa": 92}, "structure": {"cell": {"a": 6.013}, "sites": [["Li", "4a", 0, 0, 0], ["Li", "4c", 0.25, 0.25, 0.25], ["Pt", "4b", 0.5, 0.5, 0.5], ["Ga", "4d", 0.75, 0.75, 0.75]], "relaxed_in": "r²SCAN", "starting_structure": "a measured one from the Crystallography Open Database"}, "ground_state": {"method": "r²SCAN", "program": "dft", "energy_above_hull_meV_per_atom": 0, "magnetic_order": "none"}, "notes_on_the_results": {"notes": ["If it's really a metal, free electrons largely hide the infrared lines.", "A separate calculation of its harmonic spectrum, by frozen waves, found no imaginary mode at its own wavevectors."]}, "run_times": {"this_property": ["r²SCAN relaxation in a fixed cell, 3 runs (4 atoms, 16×16×16 k-mesh, 1 step): 11 to 12 s each on 4 vCPUs (Intel Xeon), summing to 35 s.", "r²SCAN DFPT Γ-point phonons with their ground state, 3 runs (4 atoms, 16×16×16 k-mesh): 63 s to 2.5 min each on 16 vCPUs, summing to 5.2 min.", "Together these used 85 vCPU-minutes."]}}